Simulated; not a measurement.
{"formula": "AgS", "space_group": "P6_3/mmc", "property": "optical response and colour of a metal", "method": {"name": "r²SCAN", "program": "dft", "known_error": "In our tests on 21 metals, its reflectance near 633 nm missed the measured one by 4 percentage points in the median, but by 19 to 28 in copper, TiN and AuAl₂, and in an earlier test by 38 in VN."}, "notes": ["The spectrum is that of independent particles, without local fields or spin–orbit coupling. The free electrons' damping isn't calculated, but taken as 0.1 eV. The transitions between bands are smeared by 0.1 eV, and their lifetimes, which would smooth peaks and dips, are left out.", "A reflectance is a flat surface's at normal incidence, and the colour is that of its mirror reflection in daylight. They and ε are means over polarisations. The film is free-standing and has that mean ε, and the sunlight is AM1.5G. The sphere is far smaller than the wavelength, and a value for a range is a mean over photon energy. The dip is the lowest clear local minimum from 390 to 750 nm, and its place is only rough.", "r²SCAN puts the filled d bands of Ag too high, so any transitions from them begin too low, in a true metal by some tenths of an eV.", "The lowest plasmon is taken as the first energy at which ε₁ rises through zero with an ε₂ under 2, or under 5 if that zero is sharp. The strongest peak of energy loss can lie far higher."], "structure": {"cell": {"a": 4.169, "c": 17.628}, "sites": [["Ag", "2c", "1/3", "2/3", 0.25], ["Ag", "4f", "1/3", "2/3", 0.6041], ["S", "2d", "1/3", "2/3", 0.75], ["S", "4e", 0, 0, 0.0585]], "relaxed_in": "r²SCAN", "starting_structure": "a guess, made by putting other elements into another crystal's structure, and relaxing or resizing it with learned potentials"}, "values": {"unscreened_plasma_energy_of_free_electrons_eV": 3.1, "least_unscreened_plasma_energy_over_polarisations_eV": 0.99, "polarisation_of_plasmon_and_onset": "across c", "lowest_plasmon_eV": 1.66, "interband_onset_eV": null, "width_of_clear_window_above_plasmon_eV": 0.0, "reflectance_percent": {"450 nm": 17, "550 nm": 10, "633 nm": 17, "650 nm": 17}, "permittivity_at_633_nm": {"ε1": 4.3, "ε2": 3.5}, "dip_in_reflectance": {"wavelength_nm": 530, "reflectance_percent": 9}, "interband_ε2": {"0.5 eV": 12, "0.75 eV": 3.3, "1 eV": 0.97, "1.25 eV": 0.33, "1.5 eV": 0.63, "2 eV": 3.7, "3 eV": 3.5, "5 eV": 4.0}, "colour_CIELAB": {"L*": 42, "a*": 15, "b*": -9, "C*": 17}, "sunlight_absorbed_by_an_opaque_piece_percent": 64, "daylight_through_a_10_nm_film_percent": 77, "width_of_hyperbolic_range_eV": 0.83, "absorption_of_a_small_sphere_in_water_um2_per_um3": {"400 to 700 nm": 8.2, "700 to 1350 nm": 23}, "mean_interband_ε2_from_800_to_2500_nm": 2.3}, "ground_state": {"method": "r²SCAN", "program": "dft", "energy_above_hull_meV_per_atom": 40, "magnetic_order": "none"}, "notes_on_the_results": {"notes": ["The free electrons' plasma energy is 3.10 eV (3.7 across c and 1.0 along c). The plasmon is given for light polarised across c, where the crystal conducts best. With the transitions between bands, the lowest plasmon lies at 1.66 eV, where that polarisation's ε₁ rises through zero and ε₂, with the free electrons' part, is 1.3. By axis, the lowest plasmons are: 1.66 eV across c and none under 8 eV (a zero at 0.17 eV is too damped) along c.", "Up to 8 eV, the mean ε₂ of the transitions between bands has local peaks of 3.9 at 2.0 eV, 4.8 at 3.2 eV, 5.9 at 4.5 eV and 6.3 at 6.3 eV. For light polarised across c, the ε₂ of the transitions between bands is already over 1 at 0.3 eV, the lowest energy that is looked at, so no onset is given. But it falls under 1 higher up. Counting only energies below 5 eV, it stays there longest from 2.21 eV, and that stretch ends at 2.91 eV. It stays under 1 from the plasmon up to 1.66 eV, which is a clear window of 0.00 eV, less than the transitions are smeared by.", "At 633 nm, by axis, ε is 1.0 + 1.5i across c and 11 + 7.4i along c. Depending on the polarisation, it reflects 8% across c and 34% along c, a contrast of 26 points.", "Between 0.5 and 5 eV, a small sphere of it in water absorbs with its most prominent peak at 1.36 eV, where its cross-section for each volume is 124 μm² per μm³ and ε is −3.6 + 0.79i for the polarisation that absorbs most. The sphere's plasmon needs ε₁ near −3.5 and a small ε₂.", "From 0.71 eV to 1.54 eV the crystal is hyperbolic: ε₁ is negative for one polarisation and positive for another, and in both larger in size than ε₂. The loss matters least at 1.20 eV, where ε is −6.7 + 1.1i across c and 7.3 + 0.61i along c. Its lower end is set by the positive ε₁, and just beyond it ε is 2.3 + 2.4i along c. Its upper end is set by the negative ε₁, and just beyond it ε is −0.94 + 0.98i across c."]}, "run_times": {"this_property": ["r²SCAN single point with independent-particle optics (12 atoms, 363 k-points, 151 bands, k·p interpolation between the k-points): 2.2 min on 4 vCPUs (Intel Xeon)."]}}